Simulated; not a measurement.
{"reaction": "GeCl3I → GeCl3 + I", "what": "Loss of I from trichloroiodogermane as a radical, in the gas", "about": "Each species is calculated as one uncharged molecule in vacuum, in its lowest form found, whatever its form in a real solid, liquid or vapour. Molecules are chosen to fill series, and some have never been made.", "series": ["Loss of I from MCl3I as a radical, in the gas", "Loss of X from GeCl3X as a radical, in the gas", "Loss of I from GeIZ3 as a radical, in the gas"], "method": {"program": "The DFT code, in Gaussian basis sets, with all electrons and scalar relativity (X2C).", "structures": "Shapes, conformers and spins were searched with the learned potential OrbMol-v2. The lowest few of each spin were then relaxed in PBE0-D3(BJ), which also gave the harmonic vibrations. That used x2c-TZVPPall on C and H, and the energies' basis on other atoms.", "energies": "Single points on those structures, each with a search for lower electronic states, in x2c-TZVPPall (quadruple zeta from K on) with added diffuse functions, and with no counterpoise correction. Open shells are unrestricted, and so is a singlet where that lowers it. Each species has the spin that is lowest in ωB97M-V, which is the main method. ωB97M(2) is a double hybrid.", "CCSD(T)": "On restricted Hartree–Fock orbitals, in x2c-TZVPPall, plus MP2's change on going to x2c-QZVPPall with added diffuse functions. Hf to Hg instead have cc-pwCVTZ-PP and cc-pwCVQZ-PP, with core potentials. The valence is correlated, with any shells just under it, and the rest is frozen. It isn't extrapolated to a complete basis.", "thermal_terms": "An ideal gas at 1 bar, of rigid rotors with PBE0-D3(BJ)'s unscaled harmonic vibrations. The entropy of modes under about 100 cm⁻¹ is damped by Grimme's formula. Only one conformer counts, so entropies and free energies of floppy molecules are rough. All the methods share these terms, and the spin–orbit shift.", "charges_and_bond_orders": "Intrinsic charges and spin populations come from the DFT code's own form of intrinsic atomic orbitals, and bond orders are Wiberg–Mayer indices in similar orbitals.", "spin_orbit_coupling": "Its shift is that of self-consistent two-component PBE0, in a triple-zeta basis with spin–orbit core potentials on heavy atoms. A light degenerate radical has its first-order lowering instead, and a free F, Cl or Br atom has its hydride's shift plus that lowering (an atom's from the DFT code's built-in PBE atom)."}, "check_against_measurements": "On 36 measured main-group bond enthalpies (nearly all to H, halogens or alkyls, and none of them to Ga or In), ωB97M-V is off by a mean of 10 kJ/mol (3.1%), and passes the marks that were set beforehand. Its changes between like molecules are 18% off, and 40 of the 40 clear ones have the right sign. The other methods' mean errors are PBE0-D3(BJ) 4.7% on 39, r²SCAN-D4 5.4% on 39, ωB97M(2) 3.3%, CCSD(T) 3.3% on 38. Cases that the two ωB97M functionals were probably fitted to don't count for those.", "check_of_the_search": "Of 139 random reactions that were searched again, with 2.5 times the effort and other random starts, 0 of 263 species and 2 of 32 saddles came out over 4 kJ/mol lower. The largest fall in a barrier was 41 kJ/mol (13%). The reaction enthalpies moved by a mean of 0.1 kJ/mol (0.04%). That leaves out 1 whose repeat hadn't ended.", "products_less_reactants": {"enthalpy_at_298_K_kJ_per_mol": {"ωB97M-V": 230.7, "PBE0-D3(BJ)": 240.6, "r²SCAN-D4": 232.0, "ωB97M(2)": 250.8, "CCSD(T)": 250.4}, "agreement": "The 5 values agree on its sign. They span 20 kJ/mol, or 9% of ωB97M-V's.", "its_parts_kJ_per_mol": {"ωB97M-V electronic energy": 263.3, "spin–orbit shift": -30.6, "PBE0-D3(BJ) zero-point energy": -3.4, "heating to 298 K": 1.4}, "PBE0-D3(BJ)_entropy_at_298_K_J_per_mol_K": 138, "ωB97M-V_Gibbs_energy_at_1_bar_kJ_per_mol": {"298 K": 190, "500 K": 161, "700 K": 132}, "D3(BJ)_dispersion's_part_of_PBE0's_value_kJ_per_mol": 10.2}, "the_broken_bond_in_PBE0-D3(BJ)": {"ligand": "I", "distances_Å": {"Ge–I": 2.476}, "bond_order": 0.97, "relaxed_force_constant_N_per_m": 186, "ligand's_intrinsic_charge_e": -0.07, "ligand's_Bader_charge_e": -0.23, "electronic_energy_to_part_the_unrelaxed_fragments_kJ_per_mol": 274, "their_relaxation_afterwards_kJ_per_mol": {"the rest": -2, "the ligand": 0}}, "ceilings_on_the_rate": {"method": "A rough ceiling, as no path was searched: the equilibrium constant, times the rate at which the two products would rejoin if every collision of hard spheres 5 Å across did so, and at most kT/h. A barrier to rejoining, a change of spin or the need to line up makes the real rate lower, perhaps by powers of ten. It's the forward rate alone, in the high-pressure limit, so a small molecule at a reactor's pressure can be far slower, and a surface far faster. The rates aren't checked against measurements, and an error of 10 kJ/mol changes one 8-fold at 300 °C. The methods share their entropies, whose error can be tenfold too, and isn't in the spread.", "200 °C": {"log10_of_the_rate_per_s": {"ωB97M-V": -8.5, "PBE0-D3(BJ)": -9.6, "r²SCAN-D4": -8.7, "ωB97M(2)": -10.8, "CCSD(T)": -10.7}, "spread_across_methods_in_powers_of_ten": 2.2, "in_ωB97M-V": {"set_by": "the products' parting", "ΔH_kJ_per_mol": 230, "log10_of_the_prefactor_of_exp(−ΔH/RT)_per_s": 16.9}}, "300 °C": {"log10_of_the_rate_per_s": {"ωB97M-V": -4.1, "PBE0-D3(BJ)": -5.0, "r²SCAN-D4": -4.2, "ωB97M(2)": -5.9, "CCSD(T)": -5.9}, "spread_across_methods_in_powers_of_ten": 1.8, "in_ωB97M-V": {"set_by": "the products' parting", "ΔH_kJ_per_mol": 230, "log10_of_the_prefactor_of_exp(−ΔH/RT)_per_s": 16.9}}, "400 °C": {"log10_of_the_rate_per_s": {"ωB97M-V": -1.0, "PBE0-D3(BJ)": -1.8, "r²SCAN-D4": -1.1, "ωB97M(2)": -2.6, "CCSD(T)": -2.5}, "spread_across_methods_in_powers_of_ten": 1.6, "in_ωB97M-V": {"set_by": "the products' parting", "ΔH_kJ_per_mol": 230, "log10_of_the_prefactor_of_exp(−ΔH/RT)_per_s": 16.8}}}, "species": [{"species": "GeCl3I", "name": "trichloroiodogermane", "formula": "Cl3GeI", "spin": "singlet", "starts_relaxed": {"by the learned potential": 16, "by DFT, until clearly higher": 3}, "in_PBE0-D3(BJ)": {"bonds_to_the_centre": [{"ligand": "Cl", "count": 3, "distances_Å": {"Ge–Cl": 2.122}, "bond_order": 0.89, "relaxed_force_constant_N_per_m": 264, "ligand's_intrinsic_charge_e": -0.26}, {"ligand": "I", "count": 1, "distances_Å": {"Ge–I": 2.476}, "bond_order": 0.97, "relaxed_force_constant_N_per_m": 186, "ligand's_intrinsic_charge_e": -0.07}], "angles_degrees": {"Cl–Ge–Cl": [108], "Cl–Ge–I": [111]}, "centre's_charge_e": {"intrinsic": 0.86, "Bader": 1.74}, "dipole_moment_D": 1.02, "highest_filled_level_eV": -8.45, "orbital_gap_eV": 5.54, "zero_point_energy_kJ_per_mol": 13.1, "entropy_at_298_K_J_per_mol_K": 379, "strongest_harmonic_infrared_bands_[cm⁻¹,km/mol]": [[148, 12], [258, 26], [411, 57], [444, 150]], "atoms_Å": "Ge 0.000 0.000 0.000; Cl -0.310 -1.522 -1.445; Cl -1.888 0.818 0.519; Cl 0.841 -0.888 1.734; I 1.494 1.761 -0.893"}}, {"species": "GeCl3", "name": "germanium trichloride", "formula": "Cl3Ge", "spin": "doublet", "⟨S²⟩_in_ωB97M-V": 0.754, "starts_relaxed": {"by the learned potential": 16, "by DFT, until clearly higher": 3}, "in_PBE0-D3(BJ)": {"bonds_to_the_centre": [{"ligand": "Cl", "count": 3, "distances_Å": {"Ge–Cl": 2.149}, "bond_order": 0.96, "relaxed_force_constant_N_per_m": 230, "ligand's_intrinsic_charge_e": -0.26}], "angles_degrees": {"Cl–Ge–Cl": [109]}, "centre's_charge_e": {"intrinsic": 0.78, "Bader": 1.49}, "centre's_intrinsic_spin_population": 0.59, "dipole_moment_D": 1.15, "highest_filled_level_eV": -7.64, "orbital_gap_eV": 2.95, "zero_point_energy_kJ_per_mol": 9.8, "entropy_at_298_K_J_per_mol_K": 336, "strongest_harmonic_infrared_bands_[cm⁻¹,km/mol]": [[128, 3], [162, 4], [379, 9], [418, 183]], "atoms_Å": "Ge 0.000 0.000 0.000; Cl 1.586 -1.138 -0.899; Cl 0.638 2.044 0.179; Cl -0.378 -0.783 1.965"}}, {"species": "I", "name": "iodine atom", "formula": "I", "smiles": "[I]", "spin": "doublet", "⟨S²⟩_in_ωB97M-V": 0.753}], "run_times": ["search over shapes, conformers and spins, with the learned potential OrbMol-v2, 2 runs (4 to 5 atoms): 15 to 17 s each on 4 vCPUs (AMD EPYC).", "PBE0-D3(BJ) relaxations and vibrations, in the DFT code, 3 runs (1 to 5 atoms): 6 to 489 s each on 4 vCPUs (AMD EPYC).", "single points in four functionals, with PBE0's charges and bond orders, in the DFT code, 3 runs (1 to 5 atoms): 7 to 83 s each on 4 vCPUs (AMD EPYC).", "PBE0 single points without and with spin–orbit coupling, in the DFT code, 3 runs (1 to 5 atoms): 4 to 27 s each on 4 vCPUs (AMD EPYC).", "CCSD(T) in a triple-zeta basis, and MP2 in a quadruple-zeta one, in the DFT code (5 atoms): 37 s on 16 vCPUs (AMD EPYC).", "CCSD(T) in a triple-zeta basis, and MP2 in a quadruple-zeta one, in the DFT code (4 atoms): 48 s on 8 vCPUs (AMD EPYC).", "CCSD(T) in a triple-zeta basis, and MP2 in a quadruple-zeta one, in the DFT code (1 atoms): 5 s on 4 vCPUs (AMD EPYC).", "PBE0-D3(BJ) single points of the two unrelaxed fragments, in the DFT code (4 atoms): 8 s on 4 vCPUs (AMD EPYC)."]}